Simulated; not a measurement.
{"stack_from_the_bottom_up": "Mo(110) | one sheet of graphene | Mo(110)", "subject": "The electrical resistance and the adhesion of a thin crystalline layer between two conductors, as at the floor of a via in a chip's wiring.", "series": ["Conductors on both sides of one sheet of graphene (what changes is the conductor, and with it the match of the lattices)", "Mo(110) | one sheet of graphene | another conductor (what changes is that conductor, and with it the match of the lattices)", "Liners between two crystals of Mo(110) (what changes is the liner, which is one sheet, a film of about 1 nm, or a few such films)"], "method": {"structure": "Plane-wave PAW r²SCAN+rVV10 in our DFT code, at 0 K, with a smooth cutoff centred on 450 eV and no spin–orbit coupling. The slab has 76 atoms and 42 Å², with vacuum beyond it and a dipole correction. Its crystals share one plane lattice, at which each bulk was relaxed along the normal. Each lead's outer planes keep that bulk's spacing, and the upper ones move as one block. The rest was relaxed with 20 k-points in the plane and 0.2 eV of Gaussian smearing, without spin.", "search": "The learned potentials PET-MAD-XS and PET-MAD proposed forms, in 405 relaxations and short anneals. Those varied each crystal's translation and twin, and the number of each lead's atoms at its face (by whole formula units), which come from or go to its bulk. 2 of 2 independent searches ended within 0.01 J/m² of PET-MAD's lowest. r²SCAN+rVV10 relaxed 4 forms, and the lowest that kept both leads' crystals whole is given, whose start PET-MAD had put 0.17 J/m² over its own. The faces, their terminations and orientation, and the repeat were chosen, and not searched. The interfaces were kept sharp, so mixing and reaction weren't tried.", "resistance": "Landauer transmission at zero bias between two semi-infinite perfect crystals, from plane-wave PAW DFT in our DFT code, in r²SCAN, PBEsol and LAK (the meta-GGA of Lebeda, Aschebrock and Kümmel), all on one structure. The junction's potential comes from a slab of 136 atoms, with about 15 Å or more of each crystal, k-points that span 38 Å or more, a Gaussian smearing of 0.1 eV and no search for lower electronic states. Each crystal's potential comes from a bulk run of its own. The plane waves fade out smoothly around 450 eV in r²SCAN, 390 eV in PBEsol and 570 eV in LAK. The conductance per area, G, is averaged over the electrons' energies at 300 K, with the atoms at rest, and is summed over 112 inequivalent k-points in r²SCAN, on a fixed mesh of 22×10. With G₁ and G₂ the perfect crystals' ballistic conductances, the specific resistance is 1/G − (1/G₁ + 1/G₂)/2, a formula that takes the arriving electrons' directions to be randomised. 1 fΩ m² is 10⁻¹⁵ Ω m².", "adhesion": "The work of adhesion parts two materials. A bare lead is left with a perfect, pure face, for which any atoms come from or go to its bulk, and a film stays on its other side. The stack has the same layers from both ends, so only its upper side was parted. Each half keeps the stack's plane lattice, and was shaken and relaxed by r²SCAN+rVV10, with no search for reconstructions. The energies are single points with 40 k-points and 0.15 eV of smearing, extrapolated to none, each with a search for lower electronic states, which tries other magnetic orders in r²SCAN+rVV10 only. rev-vdW-DF2 and vdW-DF-cx use r²SCAN+rVV10's structures, scaled evenly to their own mean volume of the two leads."}, "checks_and_errors": {"resistance": "This method missed its lab check. On sharp joins of 27 pairs of elemental metals, the main method differed from the resistances measured in cold, mostly sputtered multilayers by a factor of 1.8 on average, with 16 too high, and several off by over threefold. A magnet counted by a quarter of the sum of its two spins' resistances. Without the 4 pairs that mix most in those samples the mean factor was 1.6. Where two pairs' measurements differ by over 75%, it ordered them rightly 83% of the time. Through a layer of h-BN it was many orders of magnitude under the one measurement, whose transferred sheet may not have been in clean contact. We found no usable measurement for a conducting liner, a residue or a compound's join. As a second code, SIESTA with TBtrans repeated 88 of our smaller junctions in PBEsol, on the same structures and by the same formula. Of those, 53 had a liner or residue, and 81 were drawn at random. It gave no result on 2 more. It hadn't finished 2 more. Our DFT code's whole resistance differed from SIESTA's by a median 1.9%, and by at most 17%.", "adhesion": "Works of adhesion missed our lab check, on 12 similar pairs, nearly all with Cu. Clean cells at 0 K differed from the measurements, most of which were made hot, by 99% of their size on average (10 too high).", "our_tests_of_these_stacks": "In 12 stacks, longer leads with refined k-points moved the resistance by under 4%, but by 9% through graphene. In eight, denser k-points moved the work by under 1%. Relaxing 4 Å more of each lead moved the work by up to 3%, and the resistance by up to 4% in six joins and by 5, 9 and 21% through three crystalline films. In 11 such stacks drawn at random, a search of twice the effort from another seed found a form over 0.01 J/m² lower once, by 0.08 J/m². The match matters more: Mo(001) | TiN(001) | Mo(001) had about three times the resistance and twice the adhesion with Mo[100] along TiN[110], atom for atom, as with their cube axes aligned, at 8:9 cells.", "limits": "The film has no vacancies or grain boundaries, and its atoms are at rest, so it lacks a real film's own resistivity, and its resistance needn't rise with its thickness. A real liner is often amorphous, off its formula or oxidised. A small repeat has no widely spaced misfit dislocations, and fixes the crystals' orientation and strain."}, "layers_in_r²SCAN+rVV10": {"lower Mo": {"crystal": "bcc", "surface_cells": 6, "principal_strains_in_the_plane_percent": [2.1, -2.2], "strain_along_the_normal_percent": 0.4}, "graphene": {"crystal": "graphene", "surface_cells": 8, "principal_strains_in_the_plane_percent": [2.3, -2.0], "height_from_its_lowest_atom_to_its_highest_A": 1.16, "mean_and_largest_distance_of_an_atom_from_its_crystal's_site_A": [0.42, 0.58], "least_angle_between_its_closest_rows_(zigzag_in_the_sheet)_and_those_of_the_crystal_below_deg": 7}, "upper Mo": {"crystal": "bcc", "surface_cells": 6, "principal_strains_in_the_plane_percent": [2.1, -2.2], "strain_along_the_normal_percent": 0.4, "least_angle_between_its_closest_rows_(zigzag_in_the_sheet)_and_those_of_the_crystal_below_deg": 7}, "atoms_added_to_the_lower_and_the_upper_lead's_perfect_face": [0, 0]}, "resistance": {"by_method": {"r²SCAN": {"specific_resistance_fOhm_m2": 2.93, "conductance_per_fOhm_m2": 0.2639, "perfect_crystal's_ballistic_conductance_per_fOhm_m2": 1.16, "percent_of_channels_reflected": 77.3, "change_in_the_resistance_on_every_other_k_point_percent": 4.5}, "PBEsol": {"specific_resistance_fOhm_m2": 2.67, "conductance_per_fOhm_m2": 0.2858, "perfect_crystal's_ballistic_conductance_per_fOhm_m2": 1.21, "percent_of_channels_reflected": 76.4, "change_in_the_resistance_on_every_other_k_point_percent": 2.9}, "LAK": {"specific_resistance_fOhm_m2": 3.12, "conductance_per_fOhm_m2": 0.2498, "perfect_crystal's_ballistic_conductance_per_fOhm_m2": 1.13, "percent_of_channels_reflected": 77.8, "change_in_the_resistance_on_every_other_k_point_percent": 5.3}}, "range_across_methods_as_percent_of_their_mean": 15.3, "what_it_adds_to_a_via_of_10_by_10_nm_in_r²SCAN_ohm": 29.3}, "adhesion": {"graphene | upper Mo": {"work_of_adhesion_J_m2": {"r²SCAN+rVV10": 1.46, "rev-vdW-DF2": 1.32, "vdW-DF-cx": 1.5}, "work_functions_of_the_parted_faces_in_r²SCAN+rVV10_eV": {"lower half": 3.84, "upper half": 4.69}}}, "other_low_forms": [{"r²SCAN+rVV10_energy_over_the_given_form_J_m2": 0.02, "r²SCAN_specific_resistance_fOhm_m2": 1.83}], "with_copper_for_comparison": {"Cu(111) | one sheet of graphene | Cu(111)": {"specific_resistance_fOhm_m2": {"r²SCAN": 21.9, "PBEsol": 17.9, "LAK": 26.0}, "work_of_adhesion_J_m2": {"r²SCAN+rVV10": 0.52, "rev-vdW-DF2": 0.4, "vdW-DF-cx": 0.48}}}, "bonds_and_charges_in_r²SCAN+rVV10": {"lower Mo | graphene": {"spacing_of_the_two_first_layers_A": 2.67, "their_ranges_of_heights_A": [0.1, 1.16], "pairs_of_the_two_materials": {"Mo-C": {"shortest_A": 2.21, "within_2.65_A": {"per_nm2": 14.3, "mean_A": 2.35}}}, "atoms_at_the_interface": {"lower Mo": {"Mo": {"atoms": 6, "mean_bader_charge_e": 0.15}}, "graphene": {"C": {"atoms": 16, "mean_bader_charge_e": -0.14}}}}, "graphene | upper Mo": {"spacing_of_the_two_first_layers_A": 2.67, "their_ranges_of_heights_A": [1.16, 0.1], "pairs_of_the_two_materials": {"C-Mo": {"shortest_A": 2.21, "within_2.65_A": {"per_nm2": 14.3, "mean_A": 2.35}}}, "atoms_at_the_interface": {"graphene": {"C": {"atoms": 16, "mean_bader_charge_e": -0.14}}, "upper Mo": {"Mo": {"atoms": 6, "mean_bader_charge_e": 0.15}}}}, "the leads' deeper relaxed planes": {"lower Mo": {"Mo": {"atoms": 12, "mean_bader_charge_e": 0.02}}, "upper Mo": {"Mo": {"atoms": 12, "mean_bader_charge_e": 0.03}}}, "net_bader_charge_e_per_nm2": {"lower Mo": 2.7, "graphene": -5.5, "upper Mo": 2.7}}, "notes": ["The graphene is buckled or distorted, with its atoms 0.4 Å from its crystal's sites on average, and up to 0.6 Å."], "structure": {"about": "The relaxed slab. Its first 12 atoms and its next 12 are perfect crystal, which the lower and the upper lead continue.", "cell_A": [[4.3487, 0.0, 0.0], [0.0, 9.6249, 0.0], [0.0, 0.0, 36.0]], "atoms_A": [["Mo", 0.0, 3.208, 8.732], ["Mo", 2.174, 1.604, 8.732], ["Mo", 0.0, 0.0, 8.732], ["Mo", 2.174, 8.021, 8.732], ["Mo", 0.0, 6.417, 8.732], ["Mo", 2.174, 4.812, 8.732], ["Mo", 0.0, 1.604, 6.5], ["Mo", 2.174, 0.0, 6.5], ["Mo", 0.0, 8.021, 6.5], ["Mo", 2.174, 6.417, 6.5], ["Mo", 0.0, 4.812, 6.5], ["Mo", 2.174, 3.208, 6.5], ["Mo", 2.175, 6.414, 27.371], ["Mo", 0.0, 4.81, 27.371], ["Mo", 2.175, 3.205, 27.371], ["Mo", 0.0, 1.601, 27.371], ["Mo", 2.175, -0.003, 27.371], ["Mo", 0.0, 8.018, 27.371], ["Mo", 2.175, 8.018, 29.603], ["Mo", 0.0, 6.414, 29.603], ["Mo", 2.175, 4.81, 29.603], ["Mo", 0.0, 3.205, 29.603], ["Mo", 2.175, 1.601, 29.603], ["Mo", 0.0, -0.003, 29.603], ["Mo", 0.013, 8.0, 15.347], ["Mo", 2.194, 6.432, 15.444], ["Mo", 0.011, 4.807, 15.354], ["Mo", 2.186, 3.212, 15.354], ["Mo", 0.019, 1.587, 15.444], ["Mo", 2.187, 0.02, 15.347], ["Mo", 0.003, 6.387, 13.215], ["Mo", 2.181, 4.796, 13.216], ["Mo", 0.007, 3.224, 13.216], ["Mo", 2.177, 1.633, 13.214], ["Mo", -0.001, 0.014, 13.184], ["Mo", 2.173, 8.005, 13.184], ["Mo", 0.0, 4.812, 10.969], ["Mo", 2.175, 3.208, 10.969], ["Mo", 0.0, 1.604, 10.968], ["Mo", 2.173, 0.001, 10.963], ["Mo", -0.001, 8.019, 10.963], ["Mo", 2.174, 6.416, 10.969], ["C", 3.458, 6.98, 17.785], ["C", 1.287, 8.191, 17.472], ["C", 3.461, 9.451, 17.472], ["C", 1.284, 1.036, 17.786], ["C", 3.458, 2.168, 18.318], ["C", 1.287, 3.378, 18.631], ["C", 3.461, 4.639, 18.631], ["C", 1.284, 5.849, 18.317], ["C", 4.192, 8.197, 17.539], ["C", 2.017, 9.445, 17.538], ["C", 4.191, 1.055, 17.747], ["C", 2.017, 2.149, 18.356], ["C", 4.191, 3.384, 18.564], ["C", 2.017, 4.633, 18.564], ["C", 4.191, 5.868, 18.356], ["C", 2.016, 6.961, 17.747], ["Mo", 2.194, 1.617, 20.658], ["Mo", 0.011, -0.008, 20.748], ["Mo", 2.186, 8.022, 20.748], ["Mo", 0.019, 6.397, 20.659], ["Mo", 2.187, 4.83, 20.756], ["Mo", 0.013, 3.185, 20.756], ["Mo", 2.172, 3.19, 22.919], ["Mo", 0.003, 1.571, 22.888], ["Mo", 2.181, 9.605, 22.887], ["Mo", 0.007, 8.034, 22.887], ["Mo", 2.177, 6.443, 22.889], ["Mo", -0.001, 4.824, 22.919], ["Mo", 2.174, 4.811, 25.14], ["Mo", -0.001, 3.203, 25.14], ["Mo", 2.175, 1.601, 25.135], ["Mo", 0.001, -0.003, 25.134], ["Mo", 2.175, 8.018, 25.134], ["Mo", 0.0, 6.414, 25.135]]}, "run_times": ["r²SCAN+rVV10 relaxation of a bulk crystal, in our DFT code (1 atoms): 9 s on 16 vCPUs (AMD EPYC).", "r²SCAN+rVV10 relaxation of a bulk crystal, in our DFT code (4 atoms): 7 s on 8 vCPUs (AMD EPYC).", "r²SCAN+rVV10 relaxation of the bulk crystals on their common plane lattice, in our DFT code (4 atoms): 51 s on 16 vCPUs (AMD EPYC).", "search for the stack's forms with the learned potentials PET-MAD-XS and PET-MAD, 2 runs (76 atoms): 648 to 689 s each on 16 vCPUs (AMD EPYC).", "r²SCAN+rVV10 relaxation of the stack, in our DFT code, 4 runs (76 atoms): 36 to 51 s each on one H200.", "r²SCAN+rVV10 single point, in our DFT code, 3 runs (46 to 76 atoms): 20 to 32 s each on one H200.", "r²SCAN+rVV10 relaxation of one of the parted halves, in our DFT code (46 atoms): 12 s on one H200.", "rev-vdW-DF2 relaxation of a bulk crystal, in our DFT code (1 atoms): 9 s on 16 vCPUs (AMD EPYC).", "rev-vdW-DF2 single point, in our DFT code, 2 runs (46 to 76 atoms): 16 to 22 s each on one H200.", "vdW-DF-cx relaxation of a bulk crystal, in our DFT code (1 atoms): 9 s on 16 vCPUs (AMD EPYC).", "vdW-DF-cx single point, in our DFT code, 2 runs (46 to 76 atoms): 14 to 19 s each on one H200.", "r²SCAN+rVV10 relaxation of one of the parted halves, in our DFT code (30 atoms): 59 s on 16 vCPUs (AMD EPYC).", "r²SCAN+rVV10 single point, in our DFT code (30 atoms): 365 s on 16 vCPUs (AMD EPYC).", "rev-vdW-DF2 single point, in our DFT code (30 atoms): 251 s on 16 vCPUs (AMD EPYC).", "vdW-DF-cx single point, in our DFT code (30 atoms): 226 s on 16 vCPUs (AMD EPYC).", "r²SCAN transmission in our DFT code, 2 runs (136 atoms): 51 to 55 s each on one H200.", "PBEsol transmission in our DFT code (136 atoms): 42 s on one H200.", "LAK transmission in our DFT code (136 atoms): 62 s on one H200."]}